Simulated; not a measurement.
{"formula": "Li(H2SeO3)(HSeO3)", "space_group": "Pc", "property": "relaxed structure and ground state", "method": {"name": "BEEF-vdW", "program": "VASP 6.6.1", "in_general": "The crystal is relaxed with density functional theory in VASP, a plane-wave PAW code, using BEEF-vdW, a nonlocal van der Waals functional that was trained on molecules, solids and surfaces, with spin. DFT starts from a learned potential's guess (PET-MAD or PET-OMat) where that lies near the starting structure, and from the starting structure too where the guess goes far. A few collinear magnetic orders are tried wherever a moment survives, and the relaxation keeps the starting symmetry unless such an order lowers it. All this is at 0 K, for perfectly ordered crystals, without zero-point energy, spin–orbit coupling or a Hubbard U. VASP gives the energies, forces and stresses, and our own optimiser moves the atoms and the cell, with the stress corrected for the finite cutoff."}, "structure": {"cell": {"a": 5.614, "b": 8.535, "c": 7.412, "beta": 123.49}, "sites": [["Li", "2a", 0, 0.2122, 0], ["H", "2a", -0.0186, 0.3833, 0.6013], ["H", "2a", 0.4966, 0.2213, 0.5818], ["H", "2a", 0.8936, 0.1549, 0.3294], ["Se", "2a", 0.3214, 0.1013, 0.7823], ["Se", "2a", 0.6054, 0.3808, 0.2324], ["O", "2a", 0.0778, 0.0282, 0.5331], ["O", "2a", 0.1573, 0.2583, 0.8096], ["O", "2a", 0.4086, 0.2814, 0.2978], ["O", "2a", 0.5752, 0.2056, 0.7358], ["O", "2a", 0.8074, 0.228, 0.2024], ["O", "2a", 0.8871, 0.4645, 0.4837]], "relaxed_in": "BEEF-vdW", "starting_structure": "a measured one, of the deuterated compound, from the Crystallography Open Database", "before_relaxation": {"space_group": "Pc", "cell": {"a": 5.447, "b": 7.903, "c": 7.148, "beta": 122.41}, "sites": [["Li", "2a", 0, 0.2433, 0], ["H", "2a", 0.0133, 0.3876, 0.6077], ["H", "2a", 0.4988, 0.2275, 0.5542], ["H", "2a", 0.9005, 0.1484, 0.3247], ["Se", "2a", 0.3295, 0.1008, 0.7674], ["Se", "2a", 0.6189, 0.3946, 0.2291], ["O", "2a", 0.0779, 0.0248, 0.519], ["O", "2a", 0.1717, 0.2737, 0.7975], ["O", "2a", 0.4168, 0.2912, 0.299], ["O", "2a", 0.5755, 0.2012, 0.7121], ["O", "2a", 0.8042, 0.2299, 0.1921], ["O", "2a", 0.9005, 0.4781, 0.4757]]}}, "values": {"volume_Å3_per_atom": 12.34, "density_g_per_cm3": 2.96, "formation_energy_eV_per_atom": -1.012, "band_gap_eV": 4.3, "least_direct_gap_eV": 4.33, "magnetic_order": "none"}, "measured": ["Measured at an unlisted temperature: a = 5.447 Å, b = 7.903 Å, c = 7.148 Å and β = 122.41° (Liminga and Tellgren, Acta Crystallographica B 38, 1551, 1982; COD 2107041). That crystal had deuterium in place of hydrogen. The relaxed volume is 14.0% larger. In the measured cell, the relaxed fractional coordinates put every atom within 0.27 Å of its measured place."], "notes_on_the_results": {"notes": ["Relaxed Li(H₂SeO₃)(HSeO₃): space group Pc, 24 atoms in the primitive cell, 12.34 Å³ per atom, 2.96 g/cm³", "Neighbours: Li has 6 O (5 at 2.07 to 2.29 and 1 at 2.82 Å) [LiO₆ octahedron, uneven bonds, angles 78 to 98°]. H1 and H3 have 1 O at 1.00 to 1.01 Å, and face 1 O at 1.67 to 1.68 Å (O–H···O 171 to 176°). H2 has 1 O at 0.98 Å, and faces 1 O at 1.95 Å (O–H···O 168°). Se1 and Se2 have 3 O at 1.66 to 1.87 Å [SeO₃ trigonal pyramid]. O1 and O2 have 1 H at 1.67 to 1.68 Å on another atom, 1 Se at 1.70 Å and 1 Li at 2.07 to 2.08 Å. O3 has 1 Se at 1.66 Å and 1 Li at 2.21 Å. O4 and O5 have 1 H at 0.98 to 1.00 Å, 1 Se at 1.82 to 1.87 Å and 1 Li at 2.09 to 2.29 Å. O6 has 1 H at 1.01 Å, 1 Se at 1.80 Å and 1 Li at 2.82 Å.", "The strongest bonds, judged by their lengths, form layers, and the shortest contact between those is Li–O at 2.82 Å.", "Formation energy: −1.012 eV per atom, from bcc Li (space group Im-3m), H₂ molecules, trigonal Se (space group P3_121) and O₂ molecules.", "Magnetism: no moments survive from a start with parallel spins.", "Band gap (BEEF-vdW): 4.30 eV, indirect, from the zone-boundary point k = (0.5, 0, 0) to the zone-boundary point k = (0.5, 0.5, 0). The least direct gap is 4.33 eV, at the zone-boundary point k = (0.5, 0.5, 0). Here k is in the reciprocal axes of the conventional cell."]}, "run_times": {"this_calculation": ["The learned potential PET-MAD, first guess at the structure, which DFT may not use (24 atoms): 11 s on 4 vCPUs (Intel Xeon).", "VASP, BEEF-vdW single point (24 atoms, 20 k-points, spin-polarised, light settings): 51 s on 32 vCPUs (AMD EPYC).", "The learned potential PET-OMat, finite-difference Hessian to precondition DFT's relaxation, 3 runs (24 atoms): 10 to 13 s each on 4 vCPUs (Intel Xeon), summing to 35 s.", "VASP, BEEF-vdW relaxation, 3 runs (24 atoms): from 2.1 min (20 k-points, 4 steps) to 6.4 min (72 k-points, 3 steps) on 32 vCPUs (AMD EPYC), summing to 15 min.", "VASP, BEEF-vdW single point with band energies (24 atoms, 36 k-points, bands at 167 k-points): 2.5 min on 32 vCPUs (Intel Xeon).", "Together these used 9.6 vCPU-hours."]}}